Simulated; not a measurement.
{"series": "Loss of X from ZnIX as a radical, in the gas", "what_changes": "the ligand X", "about": "These values are gathered from the members' own records, and the series may have further members that aren't given here. A pair of members is compared in the methods that have both. The methods disagree on it if two put it in opposite orders, each by more than any stated margin, and it's otherwise too close to tell if one is within that margin. Signs are counted likewise. A percentage is null where the mean size is within the margin. Agreement between methods doesn't show that they're right.", "quantities": [{"quantity": "the reaction's enthalpy at 298 K, in kJ/mol", "methods_and_checks": ["Single points, in Gaussian bases, on PBE0-D3(BJ) structures, with shared vibrational and spin–orbit terms. CCSD(T) is in a triple-zeta basis, with MP2's correction to quadruple zeta. A member may never have been made. The check that follows covers only the members that are marked as within it. On 36 measured main-group bond enthalpies (nearly all to H, halogens or alkyls, and none of them to Ga or In), ωB97M-V is off by a mean of 10 kJ/mol (3.1%), and passes the marks that were set beforehand."], "members": [{"member": "ZnHI (X = H)", "note": "It's within the check.", "ωB97M-V": 323.4, "PBE0-D3(BJ)": 304.9, "r²SCAN-D4": 314.6, "ωB97M(2)": 323.2, "CCSD(T)": 328.5}, {"member": "ZnMeI (X = Me)", "note": "Bonds like this one missed the check: ωB97M-V puts the first bonds of ZnEt2, CdMe2 and HgMe2 15 to 26% over their measured values, and CCSD(T) is high too.", "ωB97M-V": 302.8, "PBE0-D3(BJ)": 289.7, "r²SCAN-D4": 281.4, "ωB97M(2)": 307.8, "CCSD(T)": 313.5}, {"member": "ZnClI (X = Cl)", "note": "It's within the check.", "ωB97M-V": 423.6, "PBE0-D3(BJ)": 414.3, "r²SCAN-D4": 419.4, "ωB97M(2)": 422.7, "CCSD(T)": 425.1}, {"member": "ZnI2 (X = I)", "note": "It's within the check.", "ωB97M-V": 298.9, "PBE0-D3(BJ)": 303.1, "r²SCAN-D4": 303.1, "ωB97M(2)": 313.5, "CCSD(T)": 314.7}], "agreement": {"margin": 4.0, "all methods": {"on_each_member's_sign": {"agree": 4, "disagree": 0}, "on_each_pair's_order": {"agree": 4, "disagree": 0, "too_close_to_tell": 2}}, "PBE0-D3(BJ) against ωB97M-V": {"on_each_member's_sign": {"agree": 4, "disagree": 0}, "on_each_pair's_order": {"agree": 4, "disagree": 0, "too_close_to_tell": 2}, "mean_difference": -9.17, "mean_absolute_difference_as_percent_of_the_mean_size": 3.3, "mean_absolute_difference_in_changes_between_members_as_percent_of_their_mean_size": 18.2}, "r²SCAN-D4 against ωB97M-V": {"on_each_member's_sign": {"agree": 4, "disagree": 0}, "on_each_pair's_order": {"agree": 5, "disagree": 0, "too_close_to_tell": 1}, "mean_difference": -7.55, "mean_absolute_difference_as_percent_of_the_mean_size": 2.9, "mean_absolute_difference_in_changes_between_members_as_percent_of_their_mean_size": 20.6}, "ωB97M(2) against ωB97M-V": {"on_each_member's_sign": {"agree": 4, "disagree": 0}, "on_each_pair's_order": {"agree": 5, "disagree": 0, "too_close_to_tell": 1}, "mean_difference": 4.62, "mean_absolute_difference_as_percent_of_the_mean_size": 1.5, "mean_absolute_difference_in_changes_between_members_as_percent_of_their_mean_size": 13.1}, "CCSD(T) against ωB97M-V": {"on_each_member's_sign": {"agree": 4, "disagree": 0}, "on_each_pair's_order": {"agree": 5, "disagree": 0, "too_close_to_tell": 1}, "mean_difference": 8.28, "mean_absolute_difference_as_percent_of_the_mean_size": 2.5, "mean_absolute_difference_in_changes_between_members_as_percent_of_their_mean_size": 12.3}}}, {"quantity": "the length of the bond that breaks, in Å", "methods_and_checks": ["Relaxed in PBE0-D3(BJ), in the DFT code. On 33 measured gas-phase bond lengths, PBE0-D3(BJ) is off by a mean of 0.009 Å (0.5%), and passes the marks that were set beforehand."], "members": [{"member": "ZnHI (X = H)", "PBE0-D3(BJ)": 1.514}, {"member": "ZnMeI (X = Me)", "PBE0-D3(BJ)": 1.92}, {"member": "ZnClI (X = Cl)", "PBE0-D3(BJ)": 2.077}, {"member": "ZnI2 (X = I)", "PBE0-D3(BJ)": 2.396}]}]}